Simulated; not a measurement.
{"formula": "Sr7Zr(BO3)6", "space_group": "R-3", "property": "point defect", "of": {"defect": "N on O's site", "site": ["O", "18f", 0.0423, 0.1575, 0.3837]}, "method": {"name": "HSE06 supercell at one k-point, with the atoms held where r²SCAN left them after a search in PBEsol, and corrected for its size", "program": "VASP 6.6.1, with our DFT code for the band gap and the permittivities, and pydefect 0.10.1 for the correction"}, "notes": ["Only the nearest neighbours are listed, so longer bonds may be left out.", "The remaining notes are on the crystal's structure and ground state.", "The gap in r²SCAN is typically 20 to 30% too narrow, by our tests."], "caution": "Some of these results are doubtful; see the notes after them.", "structure": {"cell": {"a": 12.511, "c": 9.448}, "sites": [["Sr", "3a", 0, 0, 0], ["Sr", "18f", 0.0415, 0.4618, 0.3177], ["Zr", "3b", 0, 0, 0.5], ["B", "18f", 0.055, 0.1997, 0.2426], ["O", "18f", 0.0093, 0.7441, 0.7973], ["O", "18f", 0.0423, 0.1575, 0.3837], ["O", "18f", 0.0501, 0.8678, 0.1564]], "relaxed_in": "r²SCAN", "starting_structure": "a calculated one from the Materials Cloud three-dimensional crystals database, as copied in the data set Massive Atomic Diversity"}, "values": {"host_band_gap_eV": 5.86, "stable_charges": [1, 0, -1], "transition_levels": [{"charges": "+1/0", "above_valence_band_eV": 0.73, "below_conduction_band_eV": 5.13}, {"charges": "0/-1", "above_valence_band_eV": 2.2, "below_conduction_band_eV": 3.66}]}, "ground_state": {"method": "r²SCAN", "program": "our DFT code", "energy_above_hull_meV_per_atom": 0, "magnetic_order": "none"}, "notes_on_the_results": {"notes": ["Charges from +1 to −1 were calculated, in a supercell of 64 atoms whose images lie 9.6 Å apart. There, at one mean-value k-point, away from Γ, VASP relaxed eleven defect structures with PBEsol, and then, with r²SCAN, the best at each charge that the defect held. A relaxation stops, often at its first step in the second functional, once it is predicted to gain under 4 meV more in the first or 8 meV in the second, and that gain is counted. One that runs out of steps may have up to 50 meV left. The size correction (after Kumagai and Oba) uses a static permittivity of 10.5 to 11.0 by axis. Of three sites it is on the one that is lowest at a charge of −1, by 0.88 and 1.05 eV in PBEsol. Its other charges were started only there, and on another site its levels may differ.", "VASP then ran HSE06 on three of the defect's structures and on the perfect cell, with the atoms held. Those are the states that were stable in r²SCAN or might become so, and the hybrid hasn't tested any other charge. The valence-band top is the perfect cell's highest level, moved by r²SCAN's step from its k-point to the true top, and the gap of 5.9 eV is HSE06's by our DFT code.", "As the Fermi level rises through the gap, the defect's charge goes from +1 to 0, then −1. (+1/0) lies 0.73 eV above the valence-band top and 5.13 eV below the conduction-band bottom. (0/−1) lies 2.20 eV above the valence-band top and 3.66 eV below the conduction-band bottom.", "Counting from the valence-band top, the study from r²SCAN's energies, in the same gap, has (+1/0) at 0.62 eV; (0/−1) at 2.26 eV.", "At a charge of −1, it has 1 B at 1.44 Å and 1 Zr at 1.98 Å, where O had 1 B at 1.41 Å and 1 Zr at 2.08 Å. At a charge of 0, with one unpaired electron and 72% of the atoms' spin on one N, it has 1 B at 1.44 Å and 1 Zr at 2.15 Å, where O had 1 B at 1.41 Å and 1 Zr at 2.08 Å. At a charge of +1, it has 1 B at 1.41 Å and 1 O at 1.70 Å, where O had 1 B at 1.41 Å and 1 Zr at 2.08 Å (of which 1 Zr is now 2.33 Å away), and lies 0.3 Å off the site.", "In the study in r²SCAN, the last hole at a charge of +1 is bound hardly more deeply, if at all, than one that traps itself in the perfect crystal, which gains 1.04 eV with its self-interaction avoided. So it may belong or pass to the host, and that charge may not be stable. HSE06 often makes so wide a gap too narrow, by a few tenths of an eV or, in the widest, by over 2 eV, so levels may lie further from one edge or both than is given, and one just inside the true gap may be missed."], "on_the_method": {"known_error": "Only two deep acceptors' levels were checked, which were 0.06 and 0.13 eV deeper than measured."}}, "run_times": {"this_property": ["Our DFT code, r²SCAN single point (32 atoms, 3×3×3 k-mesh): 14 s on 4 vCPUs (AMD EPYC).", "Our DFT code, HSE06 single point with band energies (32 atoms, 3×3×3 k-mesh, bands at 1 k-point): 97 s on 16 vCPUs (AMD EPYC).", "Our DFT code, r²SCAN single point with band energies (32 atoms, 54 k-points, bands at 4 k-points): 9 s on 16 vCPUs (AMD EPYC).", "Our DFT code, r²SCAN DFPT Γ-point phonons, permittivity and Born charges with their ground state (32 atoms, 3×3×3 k-mesh, further k-points of its own for the field's response): 60 s on 16 vCPUs (AMD EPYC).", "pydefect, finite-size charge corrections, 12 runs: 2 to 3 s each on 4 vCPUs, summing to 27 s.", "Its runs, timed or not, include those on the perfect crystal, and the semilocal search for the defect's structures."]}}